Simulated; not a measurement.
{"formula": "Ru2CrAl", "space_group": "P4/mmm", "property": "Bader charges", "method": {"name": "r²SCAN, with Bader's analysis of the density", "program": "our DFT code", "known_error": "In our tests on over 100 crystals, our DFT code's and VASP's mean charges of an element differed by 0.01 e in the median, and by about 0.3 e at most, in perchlorates, where our DFT code's match a calculation with all the electrons."}, "notes": ["A Bader charge is not an oxidation state: in a salt it's usually smaller, and in an alloy it also counts how the atoms share the space.", "Our own script averages the atoms' charges, and gives any maximum of the density on a bond between two like atoms of a non-metal or metalloid to those atoms.", "Electrons between the atoms, as in an electride, count as an atom's unless the density has a maximum there.", "The remaining notes are on the crystal's structure and ground state.", "r²SCAN puts the magnetic metals Cr, Fe and Co too low in energy beside many of their compounds, so one that has been made can seem unstable, most of all where that element is among its competing phases.", "r²SCAN can give a metal moments that are too large, or that the real one lacks, and can choose the wrong order."], "values": {"mean_charges_e": {"Ru": -1.46, "Cr": 0.87, "Al": 2.04}, "mean_basin_volumes_Å3": {"Ru": 19.1, "Cr": 9.7, "Al": 5.0}}, "structure": {"cell": {"a": 4.217, "c": 2.973}, "sites": [["Ru", "2e", 0, 0.5, 0.5], ["Cr", "1a", 0, 0, 0], ["Al", "1c", 0.5, 0.5, 0]], "relaxed_in": "r²SCAN", "starting_structure": "a calculated one from the Open Quantum Materials Database"}, "ground_state": {"method": "r²SCAN", "program": "our DFT code", "energy_above_hull_meV_per_atom": 44, "magnetic_order": "antiferromagnetic"}, "notes_on_the_results": {"notes": ["The remaining notes are on the crystal's structure and ground state.", "The crystal lies 44 meV per atom above another structure of this formula, one from OQMD in space group P4/mmm too but with its atoms arranged differently."]}, "run_times": {"this_property": ["Our DFT code, r²SCAN single point with Bader charges (8 atoms, 2,048 k-points, spin-polarised): 20 s on 16 vCPUs (Intel Xeon)."]}}